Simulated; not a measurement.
{"film": "amorphous In–Sn oxide (In:Sn = 9:1)", "defect": "an oxygen vacancy", "series": "Oxygen vacancies in amorphous In–Sn oxide (In:Sn = 9:1), from site to site", "method": "Plane-wave PAW DFT in our DFT code, at the one k-point (¼, ¼, ¼) and at the film's own fixed lattice. r²SCAN found the structures, with the middle of a smooth cutoff at 330 eV in the searches and then at 540 eV. HSE06, DD-PBE0 and HISS are single points at those structures, at 510 eV. DD-PBE0 has 1/ε∞ = 0.242 of exact exchange, by the film's calculated ε∞, and HISS is a double range-separated hybrid. An even number of electrons was relaxed without spin, and then tested for a lower magnetic state in r²SCAN, but in the hybrids only at saddles with a narrow gap. \"HSE06, relaxed\" is no single point, but has each structure converged again in HSE06. At each charge DFT relaxed starting structures about the site, and for a full shell that stayed there a learned potential proposed more. The lowest form at the site was taken, which needn't be the lowest in the cell. Where hops were searched, it then settled, step by step, into any lower minimum that it reaches with its electrons kept, either over less than 0.2 eV or, if that minimum is no hop away, by a way no higher than its lowest hop. Values are for the settled form unless they say otherwise. A vacancy lies at that O site of the perfect film which is left over when all O are matched to those by the least movement, so it can move while trapped electrons stay on some of the same metals. An ionised one often settles at another site, and its main level then includes that move. Annealing, which wasn't done, would let an ionised one find lower sites and the glass close up further about it, and so raise its levels. Where no other start held two electrons, some moved metals or an O by 1 to 3 Å to make room for them, and how fast such a form arises is unknown. A formation energy has the Fermi level at the conduction edge, counts O from ½O₂ and H from ½H₂ at rest, and has Kumagai and Oba's correction for a charge's images. A level (q/q′) is the Fermi level at which those charges tie. Levels are counted from the same method's conduction edge in the perfect cell, with its atoms at rest, so a negative one is in the gap and a positive one in the band. That edge is at Γ, from a 2×2×2 mesh. Electrons that spread over more than a quarter of the atoms are the band's, and give no value. Atoms' shares and charges, lengths and harmonic wavenumbers are r²SCAN's. A free energy adds the ideal gas and three modes for each atom that comes or goes, and no other change in the film's vibrations or edges. To see whether the glass itself had relaxed, each full shell's form was undone, with any missing O put back in the best of up to 25 holes. A form one hop away wasn't, and may include such a gain. It's the end of one of the lowest few hops, and others may end lower. A metal counts as bonded to O and to H within 2.65 and 2.45 Å for In and 2.6 and 2.35 Å for Sn. A bond to O is broken or made if it passes that by 0.15 Å on both sides. Coordinates are in Å from the O, the vacant site, the H or the middle of two H.", "film's_making": "The film is modelled by 6 cubic and periodic cells of 153 atoms, with no surface and no hydrogen of their own. They're fully oxidised (In at +3, Sn at +4), so no cation dopes them, and they have no carriers. A learned potential cooled each from a melt, at 30 K/ps from 1,900 to 700 K, at no pressure. Its cations began mixed at random, and cells so small can't show whether they would separate. 6 more of this film's cells were dropped for beginning to crystallise. r²SCAN relaxed the cells to zero pressure, though a cube keeps a shear stress, mostly of 1 to 2 GPa, and aged them: it put a vacancy (neutral, and +2) or a proton at each O, or a hydride beside each metal atom, relaxed, undid that and relaxed again, and kept forms that were over 0.04 eV lower with no O–O or metal–metal bond. A wider search can still find lower ones. A sputtered or ALD film isn't made so, and its structure may differ.", "known_errors": "A random sample of defects was repeated, across some tens of amorphous oxides of In or Sn with various other cations. At the same structures, 34 r²SCAN levels differed in VASP by 0.03 eV, and 70 formation energies by 0.05 (root mean squares; 2 and 4% of the gap). From each method's conduction edge, 136 levels lay on average 0.53 eV higher in r²SCAN than in the RPA with G₀W₀'s edge, and 0.38 higher in HSE06 (20 and 14% of G₀W₀'s gap). DD-PBE0's and HISS's differed from the RPA's by 2 and 4% of it (root mean squares), though their gaps are 19 and 23% wider. None of those was a one-electron level, or that of a hydroxyl's own search. The following tests are of the same methods in amorphous In–Ga–Zn oxides, and not in this film. At 34 sites r²SCAN's search was repeated with twice the effort and another seed. Of their 60 forms, 49 kept their energy within 0.05 eV. Seven came out lower, by up to 0.4 eV (about 30% of r²SCAN's gap), and four higher, by up to 0.75. Forms in five compositions were relaxed again in cells eight times as large, in r²SCAN at the lower cutoff and with no new search. Some bare vacancies then gave their electrons to the band, and fell by 0.4 to 1.5 eV (30% of r²SCAN's gap or more), so the small cell can hold forms that a film wouldn't. They were all three neutral ones whose filled level lay within 0.3 eV of the conduction edge, three of 13 from there to 0.7, and seven of nine at +1 within 0.6, but none of 13 deeper forms. With electrons kept at the defect, 39 levels moved by 0.05 eV (root mean square; 4% of that gap), and 81 formation energies by 0.06, but 20 others, in which more than five atoms move over 0.5 Å, by 0.18 (15%). Where the ionised vacancy barely stays at its site, how far it settles depends on the search. ", "lab_check": "Nothing that this method gives for defects in this film has been checked against measurements. Against six measured amorphous oxides with Sn or Mg, HSE06's gaps were on average 31% too narrow, and HISS's and DD-PBE0's 12 and 15% off (root mean squares). What follows is of the same method in oxides of In, Ga and Zn alone. We found no measured thermodynamic level or formation energy of this defect in an amorphous film, so those and their trends with composition are unchecked. In crystalline ZnO, each method makes the vacancy deep, with no stable +1 charge, as is observed. Its filled level's depth there was 32% (1.0 eV) less than its absorption peak's energy in HSE06, which misses our bar of 0.8 eV, and 9 to 11% less in DD-PBE0 and HISS. With no bar set, 53 neutral vacancies' filled levels in amorphous InGaZnO₄ were compared with the mean optical depths of states in two sorts of transistor, which were put down to vacancies only by comparison with DFT. On average HSE06's were 17 and 31% too shallow, DD-PBE0's 36 and 13% too deep, and HISS's within 15%. HSE06's gap of amorphous InGaZnO₄ is 21% under measured ones, and DD-PBE0's and HISS's are 8 to 9% over.", "cell": {"atoms": "In54 Sn6 O93", "side_Å": 12.61, "film's_density_g/cm³": 6.94}, "site": "cell 4, site 76 (In3), an O that was chosen at random, apart from its cell's others, but its defect then led to a lower form of the cell, in which it needn't be a typical one", "that_O_in_the_perfect_film": {"its_metals_(and_how_many_O_each_has)": "In at 2.06 Å (6 O), In at 2.07 Å (6 O), In at 2.12 Å (5 O)", "Bader_charge_e": -1.29, "electron's_potential_energy_over_the_mean_at_O_eV": 0.4, "atoms_within_3.5_Å_xyz": "O 0.00 0.00 0.00; In -0.62 0.14 1.96; In 1.20 -1.03 -1.33; In -1.70 -0.02 -1.27; O -1.75 1.98 -0.29; O -0.51 -1.09 -2.66; O 1.42 -0.17 2.60; O 0.13 -3.03 -0.68; O -0.58 -2.07 2.27; O 2.61 -1.77 0.29; O -2.71 -1.66 -0.46; O 2.16 0.56 -2.33; O -0.57 2.19 2.55; In -0.14 3.32 0.80; In 1.58 -2.28 2.05"}, "cell's_gap_eV": {"r²SCAN": 1.08, "HSE06": 2.0, "DD-PBE0": 2.61, "HISS": 2.95, "HSE06, relaxed": 2.04}, "calculated_static_permittivity_in_the_correction": 17.5, "charges": [{"charge": "+2", "starting_structures": "28, of which 2 went to another place or bonding", "has_settled_at_another_O_site": {"its_metals_(and_how_many_O_each_has)": "Sn at 2.12 Å (6 O), In at 2.25 Å (6 O), In at 2.29 Å (5 O), In at 2.33 Å (6 O)", "Bader_charge_e": -1.31, "electron's_potential_energy_over_the_mean_at_O_eV": 0.02}, "from_the_chosen_site_Å": 4.8, "film's_change": {"furthest_move": "O by 2.23 Å", "move_over_0.5_Å": "8 O and 4 In", "bonds_broken": "11 In–O", "bonds_made": "13 In–O"}, "atoms_within_3.5_Å_xyz": "O 1.57 0.72 -0.50; O -0.88 -1.21 1.39; Sn 0.01 0.44 -2.10; O -1.71 0.72 -1.11; In -0.24 -2.40 -0.27; In -1.88 1.07 1.12; In 1.55 1.38 1.53; O -0.24 2.30 1.32; O 0.04 -1.62 -2.21; O 1.95 -0.47 2.36; In 2.78 -0.90 -1.20; O 1.92 -2.57 -0.30; O 0.35 2.45 -2.21; O -2.55 -2.09 -0.71; Sn 0.31 -1.49 3.12", "formation_energy_eV": {"r²SCAN": 1.44, "HSE06": 1.39, "DD-PBE0": 1.94, "HISS": 2.5, "HSE06, relaxed": 1.37}, "of_which_the_images'_correction_in_r²SCAN_eV": 0.22, "a_lower_form_one_hop_away": {"hop": "the vacancy moves", "barrier_in_r²SCAN_eV": 0.4, "formation_energy_eV": {"r²SCAN": 1.24, "HSE06": 1.28, "DD-PBE0": 1.83, "HISS": 2.43, "HSE06, relaxed": 1.3}}, "formation_energy_at_the_chosen_site,_before_it_settles_eV": {"r²SCAN": 1.96, "HSE06": 1.97, "DD-PBE0": 2.53, "HISS": 3.09}}, {"charge": "+1", "starting_structures": "4, of which 4 gave electrons to the conduction band", "no_form": "r²SCAN found none here, and the hybrids weren't tried."}, {"charge": "0", "starting_structures": "65, of which 51 gave electrons to the conduction band and 2 went to another place or bonding", "trapped_electrons": {"of_the_highest_filled_level": "Sn with 4 O has 23% (and gains 0.82 e), In with 5 O has 7% (and gains 0.25 e)", "closest_of_those_metals": "Sn–In at 2.99 Å, against 3.83 in the perfect film"}, "film's_change": {"furthest_move": "Sn by 1.03 Å", "move_over_0.5_Å": "1 Sn, 4 O and 1 In", "bonds_broken": "5 In–O and 2 Sn–O", "bonds_made": "5 In–O"}, "atoms_within_3.5_Å_xyz": "O -1.40 1.16 0.08; In -0.68 0.31 1.92; In 1.32 -1.10 -1.47; In -1.82 -0.25 -1.42; O 1.38 -0.08 2.34; O -0.35 -0.79 -2.73; O -0.64 -1.91 2.12; Sn 1.30 1.86 -1.88; O 0.11 -2.87 -0.75; O 2.57 -1.72 0.23; In 1.51 -2.22 1.99; O -2.77 -1.81 -0.55", "trapped_electrons'_Kohn–Sham_level_eV": {"r²SCAN": -0.13, "HSE06": -0.54, "DD-PBE0": -1.11, "HISS": -0.98, "HSE06, relaxed": -0.65}, "formation_energy_eV": {"r²SCAN": 4.38, "HSE06": 4.18, "DD-PBE0": 4.19, "HISS": 4.72, "HSE06, relaxed": 4.13}}], "level_(+2/0)_from_the_conduction_edge_eV": {"r²SCAN": 1.47, "HSE06": 1.39, "DD-PBE0": 1.12, "HISS": 1.11, "HSE06, relaxed": 1.38}, "that_level_with_the_lower_forms_one_hop_away_eV": {"r²SCAN": 1.57, "HSE06": 1.45, "DD-PBE0": 1.18, "HISS": 1.15, "HSE06, relaxed": 1.42}, "stable_charge_at_the_conduction_edge,_before_any_hop": {"r²SCAN": "+2", "HSE06": "+2", "DD-PBE0": "+2", "HISS": "+2", "HSE06, relaxed": "+2"}, "those_methods_agree_on_it": true, "levels_with_every_charge_at_the_chosen_site_eV": {"(+2/0)": {"r²SCAN": 1.21, "HSE06": 1.1, "DD-PBE0": 0.83, "HISS": 0.82}}, "notes": ["Adding this defect and undoing it lowered the cell by 0.68 eV in r²SCAN, so the search began again from the lower cell, in which the chosen O may have moved, and all values are counted from that.", "At charge 0, in r²SCAN, the highest filled level lies over the conduction edge or within 0.3 eV of it, so in a larger cell the band may take its electrons.", "At charge 0, r²SCAN's search found a way under 0.2 eV high on which it gives electrons to the conduction band.", "At charge 0, the first starts gave no form, so further ones moved metals or an O by 1 to 3 Å, and how fast this one arises is unknown.", "At charge 0, a start in which the vacancy went to another site lay 0.9 eV lower in the search."], "note_on_the_runs": "A run of rough relaxations has up to four, with the time of all and the steps of the longest.", "run_times": ["rough r²SCAN relaxations of a search, in our DFT code, 99 runs (152 to 153 atoms): 43 to 2,667 s each on 4 vCPUs (AMD EPYC, Intel Xeon).", "relaxations with a learned potential, and not DFT, 4 runs (152 atoms): 5 to 8 s each on one shared H100.", "r²SCAN relaxation and single point, in our DFT code, 5 runs (152 to 153 atoms): 145 to 461 s each on 8 vCPUs (AMD EPYC, Intel Xeon).", "single points in HSE06, DD-PBE0, HISS, with the search for lower states, in our DFT code, 4 runs (152 to 153 atoms): 38 to 52 s each on one H100.", "HSE06 relaxation and single point, in our DFT code, 4 runs (152 to 153 atoms): 21 to 24 s each on one H100.", "the molecule O₂ in each method, in our DFT code (2 atoms): 290 s on 8 vCPUs (AMD EPYC).", "r²SCAN force constants by finite differences, in our DFT code (153 atoms): 527 s on 8 vCPUs (Intel Xeon).", "single points in r²SCAN, HSE06, DD-PBE0, HISS, with the search for lower states, in our DFT code (153 atoms): 100 s on one H100.", "single points in HSE06, with the search for lower states, in our DFT code (153 atoms): 35 s on one H100."]}